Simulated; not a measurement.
{"material": "amorphous Ta₆₂Ba₁₅Zr₁₃Ge₁₀ oxide", "nominal_atomic_percent": {"Ba": 4.75, "Ge": 3.16, "O": 68.35, "Ta": 19.62, "Zr": 4.11}, "how_its_cells_were_made": "The learned potential PET-MAD-S 1.6 cooled 6 melts of about 102 atoms (starting temperature 4000 to 4500 K) at 88 to 98 K/ps, with its pressure corrected to DFT's, to 45% of their starting temperature, and then to 300 K in a few ps. VASP, in r²SCAN+rVV10 without spin, then relaxed each glass's atoms and volume at 0 K. Springs kept the hot anions from pairing. So fast a quench leaves more disorder than a real glass has, and the composition may really crystallise or unmix.", "cell": "Number 6 of 6. One cell's values scatter about the glass's.", "atoms_in_the_cell": {"Ba": 5, "Ge": 3, "O": 69, "Ta": 20, "Zr": 4}, "structure": {"method": "A learned potential's quench, last relaxed in r²SCAN+rVV10 by our DFT code.", "cubic_cell_side_angstrom": 11.277, "positions_angstrom": {"Ba": [[8.01, 5.9, 6.34], [10.7, 7.38, 9.02], [9.45, 0.47, 10.6], [2.87, 1.13, 4.24], [7.2, 10.62, 3.82]], "Ge": [[10.61, 4.46, 10.92], [4.95, 6.22, 0.03], [4.32, 4.49, 5.47]], "O": [[9.64, 2.13, 1.8], [7.68, 5.29, 8.91], [0.38, 5.85, 11.09], [7.86, 9.74, 11.22], [1.5, 4.7, 8.39], [7.49, 2.71, 7.86], [2.35, 10.19, 2.64], [7.85, 2.82, 10.7], [2.87, 10.55, 8.73], [7.58, 10.06, 6.42], [0.3, 10.91, 8.94], [5.87, 3.0, 1.43], [10.01, 0.14, 5.95], [8.07, 6.35, 3.81], [0.02, 2.88, 10.95], [9.06, 9.41, 8.94], [4.08, 8.33, 7.66], [4.71, 2.74, 5.67], [10.61, 4.6, 3.34], [5.17, 0.61, 7.95], [2.77, 3.68, 10.79], [2.88, 2.41, 8.23], [7.31, 8.33, 2.35], [8.97, 0.66, 8.05], [9.77, 7.03, 1.82], [1.84, 1.09, 10.26], [9.74, 9.86, 2.06], [7.22, 7.72, 7.98], [3.15, 10.29, 11.23], [0.84, 8.19, 1.68], [0.23, 2.29, 7.64], [1.1, 6.21, 4.63], [7.27, 0.99, 1.64], [1.94, 5.64, 1.99], [2.28, 8.64, 5.22], [10.16, 4.62, 9.19], [0.42, 10.64, 0.57], [5.88, 7.51, 10.57], [5.64, 5.35, 4.78], [3.41, 8.0, 1.11], [6.13, 9.79, 9.06], [1.25, 8.37, 7.37], [5.36, 4.74, 10.35], [4.85, 0.14, 2.83], [0.81, 3.05, 4.59], [6.32, 7.92, 5.27], [9.56, 3.61, 6.6], [4.45, 10.2, 5.94], [8.67, 7.42, 10.8], [9.21, 4.59, 0.73], [1.96, 0.11, 6.55], [9.43, 2.06, 4.52], [5.38, 10.48, 0.61], [7.82, 4.04, 2.78], [5.27, 3.46, 8.23], [1.35, 8.33, 10.4], [0.28, 0.48, 3.25], [4.91, 8.66, 3.12], [10.95, 5.98, 6.75], [0.01, 8.93, 4.17], [10.12, 8.53, 6.45], [1.11, 3.07, 2.12], [7.22, 1.4, 5.79], [5.44, 6.09, 1.68], [3.29, 6.19, 10.62], [5.18, 1.39, 10.58], [3.14, 4.27, 4.18], [3.72, 5.11, 6.96], [3.32, 1.64, 1.39]], "Ta": [[0.57, 7.81, 5.66], [11.13, 4.29, 7.61], [2.89, 9.51, 6.81], [1.41, 4.69, 3.57], [9.25, 10.12, 7.16], [4.04, 9.67, 1.85], [7.83, 2.82, 1.37], [7.35, 8.41, 9.75], [5.84, 2.0, 7.04], [1.46, 10.21, 10.36], [9.0, 1.78, 6.47], [1.88, 2.42, 0.38], [6.83, 3.84, 9.41], [8.69, 8.53, 1.19], [10.83, 2.19, 3.33], [0.41, 9.82, 2.54], [5.25, 1.22, 1.22], [9.16, 5.45, 2.59], [1.86, 6.96, 0.59], [1.59, 1.06, 8.14]], "Zr": [[5.86, 8.92, 6.89], [4.67, 10.9, 9.84], [3.42, 4.33, 8.86], [6.05, 6.95, 3.47]]}}, "density": {"method": "The volume that VASP's r²SCAN+rVV10 gave after the learned potential's quench.", "known_error": "It was 4% from the measured density (root mean square) in 45 oxide glasses and dense films.", "g_per_cm3": 6.94}, "thermal_conductivity": {"method": "Calculated by the harmonic theory of Allen and Feldman, in r²SCAN+rVV10 without spin, by our plane-wave PAW DFT code. That relaxed the cell's atoms again at its volume, to 0.003 eV/Å, and found its force constants by perturbation theory, at 500 eV and Γ. They were interpolated to 4×4×4 wavevectors, with the long-ranged forces of the Born charges. A mode's diffusivity sums its couplings to the others by the heat flux, and we gave that sum's delta function a Gaussian's standard deviation of 1 meV, which is four spacings of the lower half of the modes. The modes have Bose–Einstein statistics, and the structure is frozen at every temperature. Anharmonicity, the long free paths of sound waves, any electrons' heat and a film's interfaces are left out.", "known_error": "It usually reads low, and it failed its check on films. For about 55 bulk oxide glasses at room temperature, it gave a median 0.8 of the measured value, and 0.65 to 1.1 for eight in ten. About a quarter of those were measured as diffusivities, which we multiplied by our own heat capacities. For 19 oxide and nitride films the median was 0.8 too, but that range was 0.5 to 1.6, and it predicted the changes between one laboratory's films no better than assuming none. In–Zn and In–Ga–Zn oxides read 0.45 to 0.75, and no oxide of Hf or Zr could be checked. Other temperatures are nearly unchecked, and the cold values can be much lower still, as Si₃N₄'s was at 100 K.", "at_300_k_w_per_m_k": 0.668, "along_x_y_and_z_at_300_k_w_per_m_k": [0.669, 0.67, 0.664], "by_temperature_w_per_m_k": {"100 K": 0.361, "150 K": 0.479, "200 K": 0.562, "250 K": 0.623, "300 K": 0.668, "400 K": 0.726, "500 K": 0.76, "600 K": 0.781}}, "dielectric_response": {"method": "Perturbation theory in r²SCAN+rVV10 by our DFT code, on a shifted 2×2×2 mesh, with the ions' part from the harmonic modes at Γ. One soft mode can dominate that part in a cell.", "known_error": "These weren't themselves checked against measurements. In 356 oxide cells both constants were a median 2% above those of a method in VASP, whose static constant erred by about 25% against measured oxides. That one was 1.6 to 1.8 times too high for five of nine films with much La or Zr, and only 0.4 to 0.6 of the four highest measured constants, those of Nb₂O₅, SrTa₂O₆, LaLuO₃ and a bismuth borate.", "electronic_dielectric_constant": 4.07, "static_dielectric_constant": 17.2, "mean_born_charges_e": {"Ba": 2.89, "Ge": 3.93, "O": -2.38, "Ta": 5.81, "Zr": 5.47}}, "run_times": ["r²SCAN+rVV10 relaxation, perturbation theory with a field and Allen–Feldman sums in our DFT code (101 atoms): 853 s on 16 vCPUs (AMD EPYC)."]}